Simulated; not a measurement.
{"formula": "Li2S2", "space_group": "P4_2/mnm", "property": "effective masses", "method": {"name": "r²SCAN without spin–orbit coupling or phonons, as the bare bands' conductivity masses, averaged over each edge's carriers at 300 K", "program": "The DFT code and BoltzTraP2 26.3.1", "known_error": "In our tests against HSE06 with spin–orbit coupling, r²SCAN's mean masses were 8% off for the electrons of 12 semiconductors and 13% off for the holes of nine, which were mostly too light."}, "notes": ["A carrier's mass is the harmonic mean over directions.", "The distance to the next band is the least at one k-point, among the states within 0.1 eV of the edge.", "Values are capped at 50 mₑ. A heavier mass is only rough, and the interpolation's noise can make it far too light.", "Coordinates of k are in the reciprocal axes of the conventional cell.", "The remaining notes are on the crystal's structure and ground state.", "The gap in r²SCAN is typically 20 to 30% too narrow, by our tests."], "values": {"electron_mass_mₑ": 0.6, "electron_masses_by_direction_mₑ": {"in the ab plane": 0.55, "along c": 0.73}, "electron_density_of_states_mass_mₑ": 1.6, "effective_density_of_conduction_states_at_300_K_per_cm3": 5.2e+19, "conduction_bottom_at": "near k = (0.25, 0.25, 0)", "distance_to_the_next_conduction_band_eV": 0.85, "hole_mass_mₑ": 1.0, "hole_masses_by_direction_mₑ": {"in the ab plane": 0.67, "along c": "over 50"}, "hole_density_of_states_mass_mₑ": 4.0, "effective_density_of_valence_states_at_300_K_per_cm3": 2e+20, "valence_top_at": "A", "distance_to_the_next_valence_band_eV": 0.0}, "structure": {"cell": {"a": 5.055, "c": 6.059}, "sites": [["Li", "4d", 0, 0.5, 0.25], ["S", "4f", 0.1477, 0.1477, 0]], "relaxed_in": "r²SCAN", "starting_structure": "a calculated one from the Open Quantum Materials Database"}, "ground_state": {"method": "r²SCAN", "program": "dft", "energy_above_hull_meV_per_atom": 50, "magnetic_order": "none"}, "notes_on_the_results": {"notes": ["Holes, whose edge lies at A: 0.67 mₑ in the ab plane and 410 along c, with a harmonic mean of 1.00. Their density-of-states mass, with all bands and valleys, is 4.02 mₑ. Two bands meet at the edge, to within 5 meV."]}, "run_times": {"this_property": ["r²SCAN single point with band energies, 4 runs (8 atoms, 64 k-points): from 4 s (bands at 1 k-point) to 14 s (bands at 188 k-points) on 4 vCPUs (Intel Xeon), summing to 38 s.", "r²SCAN single point with band energies, 3 runs (8 atoms, 64 k-points): from 6 s (bands at 249 k-points) to 8 s (bands at 320 k-points) on 16 vCPUs (Intel Xeon), summing to 20 s.", "BoltzTraP2, band interpolation and Boltzmann transport (8 atoms, 6 bands, 612 irreducible k-points): 32 s on 4 vCPUs (AMD EPYC).", "Together these used 10 vCPU-minutes."]}}